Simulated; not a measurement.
{"formula": "Cd(OH)F", "space_group": "P2_12_12_1", "property": "spin–orbit splittings at the band edges", "method": {"name": "r²SCAN with spin–orbit coupling", "program": "dft", "known_error": "In our tests on 11 semiconductors with no atom heavier than tellurium, r²SCAN's split-off energies were typically 5% under the measured ones (in Carrier and Wei, arXiv:cond-mat/0403409), while its gaps are usually too narrow, and its spin splittings have had only one test against measurement (Sakano et al., arXiv:1205.3005)."}, "notes": ["The bands, and so the gap, were made self-consistent with spin–orbit coupling, with no atom moved.", "Coordinates of k are in the reciprocal axes of the conventional cell.", "The remaining notes are on the crystal's structure and ground state.", "The gap in r²SCAN is typically 20 to 30% too narrow, by our tests."], "structure": {"cell": {"a": 4.815, "b": 5.556, "c": 6.855}, "sites": [["Cd", "4a", 0.2352, 0.0148, 0.1259], ["O", "4a", 0.0108, 0.3751, 0.1217], ["H", "4a", 0.1717, 0.4823, 0.1179], ["F", "4a", 0.0263, 0.3474, 0.6256]], "relaxed_in": "r²SCAN", "starting_structure": "a calculated one from the Open Quantum Materials Database"}, "values": {"r²SCAN_gap_without_the_coupling_eV": 2.6, "r²SCAN_gap_with_the_coupling_eV": 2.58, "valence_top_at": "near k = (0.42, 0, 0)", "conduction_bottom_at": "Γ", "valence_spin_splitting_meV": 39, "valence_spin_splitting_coefficient_α_eV_Å": 0.25, "conduction_spin_splitting_meV": 0, "conduction_spin_splitting_coefficient_α_eV_Å": "under 0.05"}, "ground_state": {"method": "r²SCAN", "program": "dft", "energy_above_hull_meV_per_atom": 0, "magnetic_order": "none"}, "notes_on_the_results": {"notes": ["Without the coupling, neither edge is a threefold level that lies clear of the other bands, so no split-off energy is given.", "Spins at the valence edge: the band's two branches lie 39 meV apart. The edge lies 0.109 Å⁻¹ from the zone-boundary point k = (0.5, 0, 0), where time reversal makes them meet, and 11 meV higher than the band there. Near that point they part by 2αk, with a linear coefficient α of 0.25 eV Å along [1 0 0] and next to nothing across it. The spins keep mostly to one axis, along [1 0 0]. Their component along it makes up 100% of their squared length, with each direction of k weighted by its splitting squared. Rashba's pattern makes up 0% of the spins' squared length, with the same weights.", "Spins at the conduction edge: the band's two branches lie within 1 meV of each other. Near Γ they have no splitting that is linear in k, or one with a coefficient under 0.05 eV Å."]}, "run_times": {"this_property": ["r²SCAN+SOC single point with band energies (16 atoms, 48 k-points, with a search for the band edges over many further k-points): 37 s on 16 vCPUs (Intel Xeon)."]}}